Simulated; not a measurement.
{"fragment": "AlClI2", "formula": "AlClI2", "face": "CoAl(110)", "about": "Part of a network of reactions for the thermal atomic layer deposition of CoAl on itself. The slab was cut from the crystal at rev-vdW-DF2's lattice (a = 2.839 Å), and is 6.2 Å thick, with its lowest 50% of atoms held and Al and Co outermost. It's the face that NiAl and RhAl have lowest in rev-vdW-DF2, and its surface energy is 5% above that of CoAl's own lowest, (210), at the middle of the film's range of chemical potentials. In rev-vdW-DF2's tests of this slab with Cl, CO and an adatom, a finer k-mesh than the energies' moved an energy of adsorption by up to 0.02 eV (0.8%), a wider cell (where the site was the same) by 0.006 eV (0.3%), and more held layers by 0.04 eV (1.9%), where the percentages are of those energies' mean size. The clean slab has no moment in rev-vdW-DF2, but r²SCAN+rVV10 has a magnetic state that is 41 meV an atom lower, which isn't used.", "method": "Plane-wave PAW DFT. rev-vdW-DF2 made the structures and vibrations, from starts that learned potentials proposed, and r²SCAN+rVV10, optB88-vdW and RPBE are single points on those structures. optB88-vdW is close kin to rev-vdW-DF2, so their agreement shows little, and RPBE has no dispersion, so it binds large fragments too weakly. A star marks what is adsorbed. Each fragment is alone in its cell on a clean face, where a film that grows is crowded and rough. Energies are electronic, with no zero-point energy unless they say so. The slab is Al32Co32, with its lowest 32 atoms held, in a cell of 0.91 nm² by 22.5 Å, with a dipole correction. Its k-mesh is 2×2 shifted for structures and 3×3 shifted for energies, which are extrapolated from a Gaussian smearing of 0.2 eV. Each energy had a search for lower electronic states. rev-vdW-DF2's also tested for a magnet, and the other methods have spin only where it found one. Free molecules and solids were relaxed in rev-vdW-DF2 too, in cells and meshes of their own, and each method has one cutoff for them and the slab. Atoms count as bonded within 1.22 times the sum of their covalent radii plus 0.1 Å, and hollows of different stacking aren't told apart. Wavenumbers are with the slab held still, so by the reduced mass the stretch of a bond to one of its atoms is too low, by up to about half where that atom is much the lighter.", "search": "The learned potential PET-MAD relaxed 112 starts, which were made by docking it at random sites. It then tried 64 changes to the lowest. Another learned potential relaxed 144 more starts. DFT relaxed 2 of the proposed structures.", "known_errors": ["Against 9 binding energies of H, O and small molecules on Ru, Rh and Ir, derived from measurements, the mean absolute error was 0.33 eV (29% of the mean size) in rev-vdW-DF2, 0.49 (43%) in r²SCAN+rVV10, 0.33 (29%) in optB88-vdW and 0.29 (25%) in RPBE. In rev-vdW-DF2, all of them were too strong. RPBE's error is mostly that of NH₃ and two alkanes, which it binds too weakly or not at all. In rev-vdW-DF2, 7 differences between them of over 0.2 eV (0.61 on average) were 25% off, and 100% had the right sign. So rev-vdW-DF2 missed our pass mark (0.2 eV and 25%, with differences under 50% off and 85% right in sign). Trends between faces are barely tested. No measured case had a halogen, a precursor or a large ligand, or was on Mo or a compound.", "In all 26 whole reactions that were checked against tabulated enthalpies (of metal halides, carbonyls and RuO₄), all four methods put the way from the gaseous precursor to the film too far uphill, by a mean 1.6 to 1.9 eV a molecule (47% to 57% of the mean size). Their spread doesn't show this error, and how it's shared among the steps is unknown.", "A random 75 early fragments were searched again, about three times as hard and from another seed. In rev-vdW-DF2 that found a state over 0.1 eV lower (3% of a mean formation energy) in 6 of them, by at most 0.8 eV. The larger ones among them had had about 50 to 65 starts on PET-MAD, where later ones have 112."], "first_starts_that_became_something_else_on_PET-MAD": {"AlCl* + 2 I*": 52, "AlClI* + I*": 30, "AlI* + Cl* + I*": 11, "AlI2* + Cl*": 8}, "adsorption_energy_eV": {"reaction": "AlClI2(g) → AlClI2*", "rev-vdW-DF2": -3.53, "r²SCAN+rVV10": -3.88, "optB88-vdW": -3.33, "RPBE": -2.12, "range": "1.76 eV, 55% of their mean size (0.55 eV without RPBE)", "signs": "agree"}, "formation_energy_eV": {"reaction": "Al(solid) + HCl(g) + 2 HI(g) → AlClI2* + 1.5 H2(g)", "rev-vdW-DF2": -6.33, "r²SCAN+rVV10": -6.8, "optB88-vdW": -6.38, "RPBE": -4.86, "range": "1.94 eV, 32% of their mean size (0.47 eV without RPBE)", "signs": "agree"}, "desorption": {"about": "Whole, by detailed balance with an ideal gas, assuming that every collision sticks with no barrier, on 15 sites a nm². It may react sooner. The adsorbate's atoms vibrate harmonically on a rigid slab, with imaginary modes and those under 50 cm⁻¹ raised to that, which understates the entropy of what is loosely bound.", "°C": [200, 300, 400], "rev-vdW-DF2_zero_point_change_on_adsorbing_eV": 0.01, "free_energy_of_adsorption_at_10_Pa_eV": {"rev-vdW-DF2": [-2.14, -1.87, -1.59], "r²SCAN+rVV10": [-2.5, -2.22, -1.95], "optB88-vdW": [-1.94, -1.66, -1.39], "RPBE": [-0.73, -0.45, -0.18]}, "log10_rate_constant_per_s": {"rev-vdW-DF2": [-19.1, -12.8, -8.3], "r²SCAN+rVV10": [-22.9, -15.9, -11.0], "optB88-vdW": [-17.0, -11.0, -6.8], "RPBE": [-4.1, -0.4, 2.2], "range": [18.8, 15.5, 13.2], "range_without_RPBE": [5.9, 4.9, 4.2]}}, "in_rev-vdW-DF2": {"bonded": "Al to 2 Al and 2 Co; I to 2 Al and 2 Co (×2)", "bonds_to_the_slab_Å": {"Al1–Co(s)": [2.35, 2.35], "Al1–Al(s)": [2.81, 2.82], "I3–Co(s)": [2.55, 2.74], "I3–Al(s)": [3.07, 3.07], "I4–Co(s)": [2.55, 2.74], "I4–Al(s)": [3.07, 3.07]}, "own_bonds_Å": {"Al1–Cl2": 2.12, "Al1–I3": 3.15, "Al1–I4": 3.15}, "bader_charge_e": 0.07, "bader_charges_e": {"Al1": 1.56, "Cl2": -0.8, "I3": -0.34, "I4": -0.34}, "work_function_eV": {"clean": 5.0, "with_it": 4.89}, "d_band_centre_of_the_bonded_atoms_when_clean_eV": -0.72, "largest_move_of_a_slab_atom_Å": 0.2, "wavenumbers_cm-1": "28 31 39 66 77 94 120 129 160 189 204 538", "structure_Å": "Al1 0.00 0.00 1.85; Cl2 -0.01 0.01 3.97; I3 1.82 2.56 2.15; I4 -1.80 -2.57 2.15; Al(s) -1.69 1.20 -0.05; Al(s) 1.70 -1.20 -0.05; Co(s) 0.83 1.17 0.00; Co(s) -0.83 -1.18 0.00; Al(s) 3.36 1.10 -0.07; Al(s) -0.08 3.53 -0.07; Co(s) 2.43 3.43 -0.16; Al(s) -3.35 -1.11 -0.07; Al(s) 0.08 -3.53 -0.07; Co(s) -2.42 -3.43 -0.16"}, "doubts": ["Some of these results are doubtful; see the notes after them."], "notes_on_the_results": {"doubts": ["In DFT 1 of its 2 starts didn't stay whole, and the lowest of those became AlClI* + I*, so this minimum may be a high and short-lived one, whose energy is no guide to how strongly the face binds it."]}, "run_times": ["a search for a fragment's poses with the learned potential PET-MAD (68 atoms): 520 s on 16 vCPUs (AMD EPYC).", "relaxations with a learned potential, and not DFT (68 atoms): 19 s on one shared H100.", "rev-vdW-DF2 relaxation of a slab, 3 runs (64 to 68 atoms): 17 to 58 s each on 16 vCPUs (AMD EPYC).", "rev-vdW-DF2 single point on a slab, with a search for lower electronic states, 3 runs (64 to 68 atoms): 11 to 224 s each on 16 vCPUs (AMD EPYC).", "r²SCAN+rVV10 single point on a slab, with a search for lower electronic states, 2 runs (64 to 68 atoms): 62 to 72 s each on 16 vCPUs (AMD EPYC).", "optB88-vdW single point on a slab, with a search for lower electronic states, 2 runs (64 to 68 atoms): 23 to 30 s each on 16 vCPUs (AMD EPYC).", "RPBE single point on a slab, with a search for lower electronic states, 2 runs (64 to 68 atoms): 15 s each on 16 vCPUs (AMD EPYC).", "rev-vdW-DF2 force constants of an adsorbate by finite differences in the DFT code (68 atoms): 235 s on 16 vCPUs (Intel Xeon)."]}